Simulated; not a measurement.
{"formula": "ZrAl8C7", "space_group": "R-3m", "property": "dilute substitutional solute", "of": {"solute": "Co"}, "method": {"name": "r²SCAN supercell, relaxed in a fixed cell and corrected for its strain", "program": "dft", "known_error": "In pure non-magnetic metals, plain r²SCAN missed 22 measured heats of solution by 0.13 eV on average and up to 0.5, 32 changes of volume by 0.6 Å³ and up to 3.8, with transition metals' the worst, and 18 bindings with a vacancy by 0.07 eV and up to 0.2, and all three heats at saturation were 0.3 to 0.7 eV too high; no compound was checked."}, "notes": ["An element's sites are numbered in the order in which the structure lists them."], "caution": "Some of these results are doubtful; see the notes after them.", "values": {"replaces": "Al", "site": ["Al", "6c", 0, 0, 0.3733], "heat_of_solution_from_its_element_eV": 1.79, "chemical_potential_of_the_replaced_atom_for_that_heat_from_its_element_eV": -0.39, "heat_of_solution_at_saturation_eV": 2.48, "change_of_volume_Å3_per_solute_atom": -2.0, "solute_moment_μB": 1.9}, "structure": {"cell": {"a": 3.343, "c": 57.826}, "sites": [["Zr", "3a", 0, 0, 0], ["Al", "6c", 0, 0, 0.1839], ["Al", "6c", 0, 0, 0.2544], ["Al", "6c", 0, 0, 0.3733], ["Al", "6c", 0, 0, 0.4438], ["C", "3b", 0, 0, 0.5], ["C", "6c", 0, 0, 0.217], ["C", "6c", 0, 0, 0.3095], ["C", "6c", 0, 0, 0.4066]], "relaxed_in": "r²SCAN", "starting_structure": "a calculated one from the Materials Cloud three-dimensional crystals database, as copied in the data set Massive Atomic Diversity"}, "ground_state": {"method": "r²SCAN", "program": "dft", "energy_above_hull_meV_per_atom": 11, "magnetic_order": "none"}, "notes_on_the_results": {"notes": ["One atom of Co took the place of one of Al or C or Zr in a supercell of 112 atoms that repeats every 8.8 Å, and the atoms were relaxed in the fixed cell. Each of nine unlike sites was calculated.", "Its heat of solution on Al3 is 1.79 eV, counted from ferromagnetic fcc Co (space group Fm-3m, lower in r²SCAN than its usual form). That is for the growth of the host that favours the solute most, with a chemical potential, counted from the element at 0 K, of −0.39 eV for Al, in equilibrium with elemental C and solid Al₄C₃ from the Materials Project. The heat would be 2.22 eV on Al1, 2.33 eV on C1, 2.42 eV on Al2, 2.46 eV on Al4, 2.85 eV on C3, 2.87 eV on C4, 3.18 eV on Zr and 3.61 eV on C2, in the growth that favours each. At saturation the heat on Al3 is 2.48 eV, with chemical potentials, counted from the elements at 0 K, of −0.69 eV for Co and −0.39 eV for Al, in equilibrium with elemental C, solid Al₄C₃ from the Materials Project and solid CoAl from the Materials Project. The higher the heat at saturation, the less dissolves. r²SCAN puts the magnetic metal Co too low in energy beside many of its compounds, so a heat that is counted from it may be some tenths of an eV too high, above all where the solute loses its moment.", "With the Co on Al3, relaxing moves the nearest atoms: 4 C by under 0.01 Å on average. The Co ends 0.10 Å off the site, and as nearest neighbours has 4 C at 1.96 to 2.12 Å. By the cell's stress and the host's bulk modulus, each atom of Co would shrink the crystal by 2.0 Å³, or 17% of a mean atom's volume. The Co has a moment of 1.90 μB. A real solute's may fluctuate or be screened, which this calculation can't show, and its size and heat depend on it. The cell has a net moment of 2.62 μB, along the solute's. The host's largest moments, up to 0.13 μB, are on 1 C at 1.9 Å from the solute's site.", "On Al1 the Co would change the volume by −0.2 Å³, has a moment of 2.09 μB, and has 4 C at 1.95 to 2.24 Å. On C1 it would change the volume by +4.9 Å³, ends 0.93 Å off the site, has next to no moment, and has 7 Al at 2.27 to 2.60 Å and 3 C at 2.68 Å. On Al2 it would change the volume by −3.2 Å³, has a moment of 0.92 μB, and has 4 C at 1.89 to 2.11 Å. On Al4 it would change the volume by −3.1 Å³, has a moment of 0.87 μB, and has 4 C at 1.90 to 2.06 Å. On Zr it would change the volume by −8.5 Å³, has next to no moment, and has 6 C at 2.35 Å.", "No site between the atoms was calculated. Each cell was relaxed again after the Co had been pushed 0.3 Å off its place, so that no symmetry could hold it. That lowered the cell's energy by 1.46 eV for the lone Co on C1, and the results above are for that form. A lower form may still have been missed. Zero-point motion and the entropy of vibrations are left out.", "Only the neutral solute was calculated. The host's bands only touch or overlap slightly, so the real crystal may have a gap, and a charged solute may then cost less.", "The remaining notes are on the crystal's structure and ground state.", "The ground state's bands, in r²SCAN, touch or overlap only slightly, and that functional can close a real gap."]}, "run_times": {"this_property": ["Choice of a supercell, 2 runs: 2 to 3 s each on 16 vCPUs (AMD EPYC).", "r²SCAN single point (16 atoms, 980 k-points): 46 s on 16 vCPUs (AMD EPYC).", "r²SCAN single point, 22 runs: from 35 s (16 atoms, 980 k-points) to 18 min (112 atoms, 140 k-points, spin-polarised) on 16 vCPUs, summing to 2.1 h.", "r²SCAN relaxation in a fixed cell, 40 runs (112 atoms, 18 k-points): from 38 s (5 steps) to 9.4 min (spin-polarised, 24 steps) on 16 vCPUs, summing to 94 min.", "Together these used 59 vCPU-hours.", "Its runs, timed or not, include those on the perfect crystal, but not any shared ones behind its elements' energies and its competing phases."]}}